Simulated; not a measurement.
{"material": "amorphous SiO₂/largely crystalline HfO₂ with an oxide layer of 50% Sn and 50% Ti, at 10.9×10¹⁴ cations/cm²", "family": "thinner and thicker dipole layers between amorphous silica and largely crystalline hafnia", "design": {"dopant": "Ti", "codopant": "Sn", "share": 50, "cations": 12}, "added_cations_1e14_per_cm2": {"Sn": 5.44, "Ti": 5.44}, "method": "Learned potentials made this structure. NEP89 quenched the two films, and PET-MAD relaxed them, and then, with every mass set to 25 u, melted the middle of the stack at 5000 K, held it at 3200 K for 4.5 ps, cooled it to 1400 K in 9 ps and then to 100 K, and relaxed it. r²SCAN at 500 eV (PAW, Γ point, dipole correction) then relaxed it for up to 12 steps, towards 0.12 eV/Å. Atoms tagged 0 stayed where the potentials put them, and those tagged 2 moved as one body. The undoped stacks' and crystalline oxides' values were calculated beforehand in the DFT code, with the same PAW files. A threshold shift is the vacuum step of a blank, which is the same stack with a layer of HfO₂, less this stack's. The blank's layer has as many cations as this one. What HSE06 adds to the blank is taken from a blank with eight. No cell was tested for whether bonds still join the silica to the hafnia.", "check_against_measurements": "At this dose the method failed its check. With La, Al and Y, mean shifts from the blank were 0.37 V off, where predicting no shift gives 0.29, though the three came out in the measured order. From the stack with no layer, which wasn't the check's zero, they were 0.20 V off. The measured values were interpolated or scaled from other doses, and the other elements and quantities are unchecked at this one. No measured shift was compared for Sn. Measured with Ti alone, in other stacks: about +0.25 V for 1 nm of its oxide (Maeng et al., Applied Physics Letters 96, 082905, 2010).", "limits": "There is no silicon channel, gate metal or fixed charge, and the layer was put at the interface by hand. The potentials have no explicit long-range electrostatics. PET-MAD's energies favour large dipoles more than r²SCAN's do, so it probably exaggerates differences between layers. The slab's free faces can set its gap. The melt's height is fixed by an assumed volume for each oxide, which the added thickness mostly repeats.", "note": "This is one small glass. Its step scatters from glass to glass by 0.6 to 1.2 V, depending on the layer, so only the mean of many is a prediction. A state's shares are as the DFT code divides it among the atoms, and another division would give other shares.", "zero_of_the_shifts": "The blank only adds HfO₂ to HfO₂, which should shift nothing, yet its vacuum step lies 0.41 ± 0.05 V from that of the stack with no layer, for an unknown cause. So the zero of these shifts is unsure by about that much, and those from the blank were mostly more negative than the measured ones. This layer's mean shift is negative from the blank and positive from the stack with no layer, so the calculation doesn't show which way it moves a threshold.", "threshold_shift_of_all_cells_V": {"mean": -0.137, "standard_error": 0.065, "cells": 120, "mean_from_the_stack_with_no_layer": 0.294}, "r2SCAN": {"vacuum_step_hafnia_less_silica_eV": -2.038, "slab_gap_eV": 3.157, "highest_filled_state_shares": {"Si": 0.0, "O": 0.96, "Hf": 0.01, "Ti": 0.01, "Sn": 0.02}, "lowest_empty_state_shares": {"Si": 0.01, "O": 0.51, "Hf": 0.03, "Ti": 0.15, "Sn": 0.31}, "threshold_shift_V": 0.535, "largest_force_left_eV_per_angstrom": 0.139, "dopants": {"Sn": {"effective_coordination_number": 4.83, "oxygen_bond_angstrom": 2.025, "share_of_its_oxygens_on_Si": 0.19, "share_of_its_oxygens_on_Hf": 0.24}, "Ti": {"effective_coordination_number": 4.46, "oxygen_bond_angstrom": 1.877, "share_of_its_oxygens_on_Si": 0.07, "share_of_its_oxygens_on_Hf": 0.61}}, "Si_O_Si_bridges": 45, "oxygens_on_one_Si": 6, "O_O_bonds": 0}, "structure_from_the_learned_potentials": {"cell_angstrom": [10.5, 10.5, 30.0], "elements": "Si O O Si O O Si O O O O O O O O O O O Si Si O Si O O O O Si Si O O Si O O Si Si O Si O Si Si O O O O Si Si O O O O O O O Si Si O O O Si Si Si O O Si O O O Si O O O Si O O O O Hf O O O O Hf O O O O Hf O O O O O O Hf O Hf O O Hf O O O O Hf Hf Hf Hf Hf O Hf Hf Hf Hf O Hf Hf Hf O Hf O O O O Hf O Hf O O O O O O O O O O Hf O O Hf O Hf O O O Ti O O Ti O O O Ti O Ti O Sn Ti O O Ti Sn O O O O O Sn O O Sn O O O O O Sn O O Sn", "tags": "001001101000110110010000100110111011001001111000011011011100100101110101111211211112112222121222212212221121211121221122111221112212122211222112111111111111111111111111111111111111", "positions_angstrom": [[9.808, 4.388, 5.884], [6.827, 3.411, 7.678], [9.038, 7.079, 11.996], [0.954, 9.727, 6.331], [6.502, 7.398, 5.335], [5.032, 6.637, 9.629], [3.018, 4.542, 9.126], [2.878, 5.903, 8.24], [8.328, 7.725, 9.647], [0.759, 0.532, 5.346], [5.803, 4.938, 5.887], [9.678, 7.114, 7.339], [5.679, 5.565, 12.034], [3.819, 1.822, 11.567], [9.866, 4.404, 7.499], [3.17, 8.37, 9.235], [8.473, 1.638, 11.714], [4.779, 7.23, 7.172], [6.358, 0.833, 6.319], [9.558, 1.608, 10.54], [8.28, 4.0, 5.49], [10.03, 7.358, 5.776], [0.396, 3.266, 5.391], [7.738, 0.859, 7.218], [6.413, 4.069, 10.134], [0.888, 8.255, 5.65], [6.811, 3.658, 6.081], [8.637, 8.359, 11.102], [2.101, 9.509, 11.451], [4.859, 0.7, 7.036], [10.449, 4.221, 9.022], [3.815, 7.507, 11.688], [1.812, 2.028, 14.135], [3.263, 0.778, 7.47], [5.799, 3.209, 8.934], [3.394, 4.975, 10.677], [3.914, 7.117, 8.516], [10.159, 9.804, 7.353], [4.338, 1.013, 10.264], [6.037, 6.415, 6.531], [4.265, 3.652, 8.497], [0.316, 5.298, 12.604], [5.649, 1.699, 9.577], [1.552, 3.87, 9.029], [4.496, 6.129, 11.083], [0.844, 1.93, 6.196], [7.196, 6.24, 7.689], [6.655, 10.052, 5.338], [10.175, 5.834, 5.209], [0.467, 1.079, 11.174], [10.139, 5.497, 10.01], [2.39, 1.992, 6.759], [10.04, 9.16, 10.999], [0.613, 10.06, 11.764], [7.415, 8.677, 5.733], [7.41, 9.226, 11.64], [9.716, 3.02, 9.813], [3.217, 0.903, 9.085], [9.21, 0.554, 7.865], [8.287, 7.394, 8.108], [7.703, 2.028, 13.078], [6.299, 2.237, 5.475], [8.869, 8.301, 5.088], [3.402, 8.822, 10.798], [10.222, 1.77, 7.396], [8.321, 4.689, 11.774], [4.617, 9.948, 10.775], [6.75, 4.38, 11.679], [7.6, 8.695, 7.375], [9.009, 0.552, 9.443], [2.43, 9.941, 6.999], [9.615, 5.631, 11.574], [0.869, 4.901, 15.616], [0.216, 2.389, 18.949], [6.168, 5.414, 21.218], [6.279, 8.938, 24.9], [2.75, 3.56, 15.455], [2.899, 7.914, 21.153], [2.78, 8.941, 24.902], [9.731, 0.003, 20.923], [7.625, 2.155, 16.71], [10.035, 9.011, 19.174], [7.648, 4.967, 15.054], [4.525, 6.535, 22.898], [4.494, 10.488, 19.299], [8.07, 5.525, 19.547], [4.523, 2.537, 24.474], [9.777, 6.499, 24.859], [1.027, 9.26, 23.089], [2.777, 3.686, 24.912], [6.07, 7.825, 13.833], [6.274, 1.244, 24.845], [0.29, 10.122, 13.361], [2.777, 10.375, 23.369], [1.019, 1.29, 22.889], [6.279, 10.376, 23.372], [4.523, 1.285, 22.889], [7.379, 0.474, 19.016], [9.778, 10.379, 23.375], [9.779, 8.943, 24.907], [9.768, 2.577, 21.173], [4.528, 9.258, 23.083], [8.027, 1.288, 22.893], [4.529, 7.791, 24.479], [0.877, 1.41, 20.704], [8.086, 1.33, 20.712], [1.024, 2.537, 24.479], [3.059, 3.796, 18.947], [6.272, 3.686, 24.902], [1.172, 6.551, 20.813], [7.962, 7.008, 20.79], [9.57, 4.061, 19.663], [8.03, 7.792, 24.48], [4.404, 7.942, 18.866], [6.275, 5.126, 23.378], [2.776, 5.127, 23.385], [4.542, 6.707, 20.813], [7.746, 3.056, 19.71], [1.028, 7.794, 24.484], [9.775, 1.247, 24.85], [1.297, 7.917, 19.26], [9.873, 7.767, 20.871], [2.746, 0.093, 21.241], [9.777, 5.129, 23.386], [8.03, 6.538, 22.897], [2.88, 9.198, 19.634], [6.163, 8.025, 20.759], [6.255, 0.549, 21.3], [8.028, 4.012, 23.092], [8.031, 9.26, 23.087], [2.793, 5.347, 21.288], [2.777, 6.498, 24.855], [4.906, 2.967, 19.607], [2.773, 1.244, 24.84], [1.026, 4.013, 23.097], [6.28, 6.496, 24.85], [6.237, 9.294, 18.933], [9.601, 4.727, 17.579], [4.522, 4.009, 23.087], [8.025, 2.54, 24.479], [9.774, 3.688, 24.911], [4.414, 1.371, 20.748], [2.571, 2.511, 20.456], [1.023, 6.54, 22.901], [6.281, 4.795, 17.749], [1.303, 5.875, 14.054], [6.946, 0.767, 13.7], [1.018, 10.474, 16.049], [3.551, 1.47, 13.382], [2.378, 2.384, 17.418], [9.615, 0.079, 17.91], [9.0, 10.425, 15.387], [7.976, 0.426, 17.033], [10.38, 2.382, 16.253], [0.841, 1.276, 17.525], [4.244, 2.593, 14.56], [10.49, 1.2, 14.6], [4.262, 6.324, 17.455], [10.047, 5.247, 21.236], [8.841, 7.577, 14.957], [6.362, 4.387, 19.359], [10.287, 8.811, 15.474], [1.337, 0.025, 19.075], [8.091, 8.375, 19.184], [2.586, 6.856, 17.071], [3.595, 4.515, 17.021], [2.888, 5.052, 14.098], [0.729, 6.076, 17.304], [1.116, 7.565, 14.624], [8.92, 2.535, 14.102], [7.076, 6.854, 15.21], [6.683, 9.612, 17.016], [1.234, 5.124, 19.09], [10.254, 7.856, 17.307], [6.58, 3.143, 12.71], [4.316, 10.355, 13.52], [8.714, 3.676, 16.074], [4.324, 5.438, 19.234], [5.509, 6.992, 16.388], [6.129, 9.596, 13.105]]}, "structure_after_r2SCAN": {"cell_angstrom": [10.5, 10.5, 30.0], "elements": "Si O O Si O O Si O O O O O O O O O O O Si Si O Si O O O O Si Si O O Si O O Si Si O Si O Si Si O O O O Si Si O O O O O O O Si Si O O O Si Si Si O O Si O O O Si O O O Si O O O O Hf O O O O Hf O O O O Hf O O O O O O Hf O Hf O O Hf O O O O Hf Hf Hf Hf Hf O Hf Hf Hf Hf O Hf Hf Hf O Hf O O O O Hf O Hf O O O O O O O O O O Hf O O Hf O Hf O O O Ti O O Ti O O O Ti O Ti O Sn Ti O O Ti Sn O O O O O Sn O O Sn O O O O O Sn O O Sn", "tags": "001001101000110110010000100110111011001001111000011011011100100101110101111211211112112222121222212212221121211121221122111221112212122211222112111111111111111111111111111111111111", "positions_angstrom": [[9.808, 4.388, 5.884], [6.827, 3.411, 7.678], [9.197, 7.066, 11.978], [0.954, 9.727, 6.331], [6.502, 7.398, 5.335], [5.036, 6.625, 9.621], [3.021, 4.539, 9.12], [2.878, 5.903, 8.24], [8.341, 7.689, 9.653], [0.759, 0.532, 5.346], [5.803, 4.938, 5.887], [9.678, 7.114, 7.339], [5.707, 5.569, 12.026], [3.888, 1.766, 11.548], [9.866, 4.404, 7.499], [3.174, 8.368, 9.223], [8.462, 1.626, 11.662], [4.779, 7.23, 7.172], [6.358, 0.833, 6.319], [9.567, 1.607, 10.516], [8.28, 4.0, 5.49], [10.03, 7.358, 5.776], [0.396, 3.266, 5.391], [7.738, 0.859, 7.218], [6.401, 4.042, 10.145], [0.888, 8.255, 5.65], [6.811, 3.658, 6.081], [8.731, 8.32, 11.084], [2.177, 9.558, 11.4], [4.859, 0.7, 7.036], [10.47, 4.21, 9.003], [3.84, 7.505, 11.676], [1.884, 2.0, 14.086], [3.263, 0.778, 7.47], [5.8, 3.203, 8.926], [3.401, 4.973, 10.672], [3.914, 7.117, 8.516], [10.159, 9.804, 7.353], [4.387, 0.978, 10.226], [6.037, 6.415, 6.531], [4.265, 3.652, 8.497], [0.38, 5.155, 12.53], [5.678, 1.681, 9.533], [1.568, 3.848, 9.008], [4.513, 6.117, 11.078], [0.844, 1.93, 6.196], [7.196, 6.24, 7.689], [6.655, 10.052, 5.338], [10.175, 5.834, 5.209], [0.482, 1.087, 11.144], [10.188, 5.497, 9.976], [2.39, 1.992, 6.759], [10.117, 9.143, 10.922], [0.672, 10.06, 11.687], [7.415, 8.677, 5.733], [7.509, 9.169, 11.665], [9.724, 3.021, 9.801], [3.227, 0.899, 9.085], [9.21, 0.554, 7.865], [8.287, 7.394, 8.108], [7.75, 2.01, 13.055], [6.299, 2.237, 5.475], [8.869, 8.301, 5.088], [3.457, 8.818, 10.771], [10.222, 1.77, 7.396], [8.336, 4.722, 11.721], [4.69, 9.914, 10.699], [6.775, 4.375, 11.675], [7.6, 8.695, 7.375], [9.016, 0.538, 9.439], [2.43, 9.941, 6.999], [9.679, 5.591, 11.539], [1.097, 4.795, 15.482], [0.45, 2.215, 18.837], [6.443, 5.166, 21.06], [6.567, 8.68, 24.704], [2.919, 3.501, 15.334], [3.163, 7.661, 20.964], [3.068, 8.682, 24.706], [10.016, -0.24, 20.752], [7.72, 1.834, 16.467], [10.288, 8.834, 18.992], [7.931, 4.935, 14.91], [4.813, 6.277, 22.701], [4.737, 10.283, 19.112], [8.284, 5.318, 19.374], [4.812, 2.279, 24.277], [10.065, 6.241, 24.662], [1.315, 9.002, 22.892], [3.065, 3.428, 24.715], [6.154, 7.823, 13.921], [6.563, 0.986, 24.648], [0.396, 10.093, 13.292], [3.066, 10.117, 23.172], [1.307, 1.031, 22.692], [6.567, 10.117, 23.175], [4.811, 1.026, 22.692], [7.585, 0.274, 18.842], [10.066, 10.121, 23.178], [10.067, 8.684, 24.71], [10.036, 2.333, 21.049], [4.816, 9.0, 22.886], [8.316, 1.03, 22.696], [4.817, 7.533, 24.282], [1.161, 1.201, 20.53], [8.371, 1.062, 20.552], [1.313, 2.279, 24.282], [3.346, 3.672, 18.83], [6.56, 3.428, 24.705], [1.448, 6.355, 20.61], [8.226, 6.799, 20.618], [9.806, 3.83, 19.534], [8.318, 7.533, 24.283], [4.603, 7.743, 18.694], [6.563, 4.868, 23.181], [3.064, 4.868, 23.188], [4.833, 6.455, 20.621], [7.982, 2.84, 19.69], [1.316, 7.535, 24.287], [10.063, 0.988, 24.653], [1.545, 7.735, 19.077], [10.153, 7.519, 20.672], [3.028, -0.132, 21.062], [10.065, 4.871, 23.189], [8.318, 6.279, 22.7], [3.115, 9.007, 19.471], [6.41, 7.789, 20.577], [6.53, 0.259, 21.108], [8.316, 3.753, 22.895], [8.319, 9.002, 22.89], [3.126, 5.07, 20.99], [3.066, 6.24, 24.658], [5.195, 2.781, 19.456], [3.061, 0.986, 24.643], [1.314, 3.754, 22.9], [6.568, 6.237, 24.653], [6.485, 9.088, 18.792], [9.853, 4.577, 17.491], [4.811, 3.75, 22.89], [8.313, 2.282, 24.282], [10.063, 3.43, 24.714], [4.696, 1.154, 20.555], [2.862, 2.277, 20.246], [1.311, 6.282, 22.704], [7.021, 4.109, 17.476], [1.462, 5.761, 13.894], [6.995, 0.74, 13.672], [1.211, 10.389, 15.893], [3.596, 1.344, 13.33], [2.557, 2.329, 17.287], [9.838, -0.072, 17.791], [9.183, 10.274, 15.257], [8.185, 0.184, 16.882], [10.442, 2.254, 16.232], [1.038, 1.163, 17.348], [4.365, 2.441, 14.471], [10.546, 1.188, 14.518], [4.383, 6.285, 17.295], [10.34, 5.01, 21.045], [9.082, 7.514, 14.775], [6.67, 4.131, 19.146], [10.55, 8.729, 15.263], [1.59, -0.152, 18.898], [8.352, 8.192, 19.057], [2.735, 6.806, 16.812], [3.806, 4.447, 16.903], [3.053, 4.934, 13.918], [0.924, 5.94, 17.146], [1.337, 7.481, 14.379], [8.997, 2.477, 14.04], [7.336, 6.807, 15.099], [6.937, 9.289, 16.875], [1.562, 5.001, 18.887], [10.477, 7.731, 17.112], [6.64, 3.152, 12.727], [4.37, 10.225, 13.445], [8.604, 3.588, 16.161], [4.846, 5.239, 18.943], [5.883, 6.614, 16.429], [6.216, 9.554, 13.099]]}, "run_times": ["melt and quench of 2 cells with the learned potential PET-MAD, 64 runs (180 atoms): 2,502 to 6,397 s each on 4 vCPUs (AMD EPYC, Intel Xeon).", "r²SCAN relaxation, 127 runs (180 atoms): 124 to 801 s each on 16 vCPUs (AMD EPYC, Intel Xeon).", "HSE06 single point, 4 runs (180 atoms): 538 to 1,555 s each on 16 vCPUs (AMD EPYC, Intel Xeon)."]}